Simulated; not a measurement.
{"formula": "Ti4TaZn5", "space_group": "P4/mmm", "property": "plasma frequency and Fermi velocity", "method": {"name": "r²SCAN", "program": "The DFT code and BoltzTraP2 26.3.1", "known_error": "In our tests on 28 metals, its plasma frequencies missed the measured ones by 13% in the median and were mostly too high, most of all in the magnets Fe and FeSn, at 1.7 and 2.6 times the measured."}, "notes": ["BoltzTraP2 interpolated the bands from 1300 irreducible k-points. The sums over the Fermi surface are at 300 K, without spin–orbit coupling. The plasma frequency is Drude's, unscreened. All electrons are taken to have one mean free path λ, which isn't calculated. Correlations that make electrons heavier are left out.", "These are the figures of the magnetic order that is given, and can change much with that order.", "The remaining notes are on the crystal's structure and ground state.", "r²SCAN can give a metal moments that are too large, or that the real one lacks, and can choose the wrong order."], "caution": "The crystal's structure or ground state is in some doubt; see the notes after the results.", "structure": {"cell": {"a": 2.822, "c": 19.388}, "sites": [["Ti", "2g", 0, 0, 0.2011], ["Ti", "2g", 0, 0, 0.4004], ["Ta", "1a", 0, 0, 0], ["Zn", "1d", 0.5, 0.5, 0.5], ["Zn", "2h", 0.5, 0.5, 0.1019], ["Zn", "2h", 0.5, 0.5, 0.3008]], "relaxed_in": "r²SCAN", "starting_structure": "a calculated one from the Alexandria database"}, "values": {"plasma_frequency_eV": 4.57, "rms_fermi_velocity_1e5_m_per_s": 5.05, "resistivity_times_mean_free_path_1e-16_ohm_m2": 12.5, "lowest_plasma_frequency_eV": 2.98, "highest_plasma_frequency_eV": 5.19, "resistivity_times_mean_free_path_along_best_axis_1e-16_ohm_m2": 9.61, "resistivity_times_mean_free_path_along_worst_axis_1e-16_ohm_m2": 30.4}, "ground_state": {"method": "r²SCAN", "program": "dft", "energy_above_hull_meV_per_atom": 28, "magnetic_order": "antiferromagnetic", "kind_of_order_is_decided_in_this_method": false}, "notes_on_the_results": {"notes": ["The plasma frequency is 5.19 eV in the ab plane and 2.98 along c, with a root mean square of 4.57. On their own k-mesh, these sums have 0.48 states per eV and atom at the Fermi level.", "The resistivity times λ is 9.61 × 10⁻¹⁶ Ω m² in the ab plane and 30.4 along c, with a harmonic mean of 12.5.", "The remaining notes are on the crystal's structure and ground state.", "The magnetic order is undecided, since the lowest states are too close to rank with confidence."]}, "run_times": {"this_property": ["r²SCAN single point with band energies, 11 runs (20 atoms, 338 k-points, spin-polarised): from 26 s (bands at 45 k-points) to 2.4 min (bands at 320 k-points) on 16 vCPUs, summing to 17 min.", "BoltzTraP2, band interpolation and Boltzmann transport, 5 runs (20 atoms): from 11 s (34 bands, 234 irreducible k-points) to 30 s (34 bands, 1,300 irreducible k-points) on 4 vCPUs (AMD EPYC), summing to 87 s.", "Together these used 4.7 vCPU-hours."]}}